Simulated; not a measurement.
{"formula": "Sc2ZrAl", "space_group": "I4/mmm", "property": "optical response and colour of a metal", "method": {"name": "r²SCAN", "program": "dft", "known_error": "In our tests on 21 metals, its reflectance near 633 nm missed the measured one by 4 percentage points in the median, but by 19 to 28 in copper, TiN and AuAl₂, and in an earlier test by 38 in VN."}, "notes": ["The spectrum is that of independent particles, without local fields or spin–orbit coupling. The free electrons' damping isn't calculated, but taken as 0.1 eV. The transitions between bands are smeared by 0.1 eV, and their lifetimes, which would smooth peaks and dips, are left out.", "A reflectance is a flat surface's at normal incidence, and the colour is that of its mirror reflection in daylight. They and ε are means over polarisations. The film is free-standing and has that mean ε, and the sunlight is AM1.5G. The sphere is far smaller than the wavelength, and a value for a range is a mean over photon energy. The dip is the lowest clear local minimum from 390 to 750 nm, and its place is only rough.", "These are the figures of the magnetic order that is given, and can change much with that order. The plasma energy and colour can be far off if the moments are false.", "The lowest plasmon is taken as the first energy at which ε₁ rises through zero with an ε₂ under 2, or under 5 if that zero is sharp. The strongest peak of energy loss can lie far higher. Over 8 eV ε₁ often grazes zero, so the plasmon can be many eV wide, and another zero could have counted. Its energy hasn't been tested against measurement."], "caution": "The crystal's structure or ground state is in some doubt; see the notes after the results.", "structure": {"cell": {"a": 4.286, "c": 9.327}, "sites": [["Sc", "4d", 0, 0.5, 0.25], ["Zr", "2a", 0, 0, 0], ["Al", "2b", 0, 0, 0.5]], "relaxed_in": "r²SCAN", "starting_structure": "a calculated one from the Alexandria database"}, "values": {"unscreened_plasma_energy_of_free_electrons_eV": 2.51, "least_unscreened_plasma_energy_over_polarisations_eV": 2.25, "polarisation_of_plasmon_and_onset": "along c", "lowest_plasmon_eV": 14.43, "interband_onset_eV": null, "reflectance_percent": {"450 nm": 49, "550 nm": 61, "633 nm": 54, "650 nm": 55}, "permittivity_at_633_nm": {"ε1": -0.08, "ε2": 21}, "dip_in_reflectance": {"wavelength_nm": 440, "reflectance_percent": 48}, "interband_ε2": {"0.5 eV": 50, "0.75 eV": 43, "1 eV": 34, "1.25 eV": 30, "1.5 eV": 28, "2 eV": 21, "3 eV": 13, "5 eV": 5.4}, "plasmonic_quality_−ε1/ε2_at_633_nm": 0.0, "colour_CIELAB": {"L*": 81, "a*": -8, "b*": 8, "C*": 11}, "sunlight_absorbed_by_an_opaque_piece_percent": 42, "daylight_through_a_10_nm_film_percent": 21, "width_of_hyperbolic_range_eV": 0.0, "absorption_of_a_small_sphere_in_water_um2_per_um3": {"400 to 700 nm": 17, "700 to 1350 nm": 4.9}, "mean_interband_ε2_from_800_to_2500_nm": 36}, "ground_state": {"method": "r²SCAN", "program": "dft", "energy_above_hull_meV_per_atom": 75, "magnetic_order": "antiferromagnetic"}, "notes_on_the_results": {"notes": ["The free electrons' plasma energy is 2.51 eV (2.2 across c and 3.0 along c). The plasmon is given for light polarised along c, where the crystal conducts best. That polarisation's ε₁ first rises through zero at 0.57 eV, but with an ε₂ of 38 that is too damped to count as a plasmon. The lowest zero that is sharp, or has little loss, is the plasmon at 14.43 eV.", "Up to 8 eV, the mean ε₂ of the transitions between bands has a local peak of 7.4 at 6.5 eV. For light polarised along c, the ε₂ of the transitions between bands is already over 1 at 0.3 eV, the lowest energy that is looked at, so no onset is given. A clear window, in which it stays under 1 just above the plasmon, is looked for only where the plasmon lies under 5 eV.", "At 633 nm, by axis, ε is 1.2 + 20i across c and −2.7 + 22i along c. Depending on the polarisation, it reflects 53% across c and 58% along c, a contrast of 5 points.", "Between 0.5 and 5 eV, a small sphere of it in water absorbs with its most prominent peak at 4.87 eV, where its cross-section for each volume is 82 μm² per μm³ and ε is −2.0 + 5.7i for the polarisation that absorbs most. The sphere's plasmon needs ε₁ near −3.5 and a small ε₂.", "From 1.59 eV to 2.17 eV, ε₁ is negative for one polarisation and positive for another, and that is the widest of several such stretches. But to count as hyperbolic it has to be larger in size than ε₂ in both, and no such range is 0.05 eV wide. Within that stretch it comes nearest at 1.72 eV, where ε is 1.4 + 21i across c and −6.9 + 32i along c.", "The remaining notes are on the crystal's structure and ground state.", "DFT often gives a metal weak moments that the real one lacks, so this one's may not be real."]}, "run_times": {"this_property": ["r²SCAN single point with independent-particle optics (8 atoms, 1,600 k-points, 117 bands, k·p interpolation between the k-points, spin-polarised): 3.2 min on 16 vCPUs (Intel Xeon)."]}}